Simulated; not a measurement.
{"material": "amorphous SiO₂/largely crystalline HfO₂ with an oxide layer of Tm", "family": "dipole layers between amorphous silica and largely crystalline hafnia", "design": {"dopant": "Tm", "codopant": null, "share": 50}, "added_cations_1e14_per_cm2": {"Tm": 7.26}, "method": "Learned potentials made this structure. NEP89 quenched the two films, and PET-MAD relaxed them, and then, with every mass set to 25 u, melted the middle of the stack at 5000 K, held it at 3200 K for 4.5 ps, cooled it to 1400 K in 9 ps and then to 100 K, and relaxed it. r²SCAN in our DFT code at 500 eV (PAW, Γ point, dipole correction) then relaxed it for up to 12 steps, towards 0.12 eV/Å. Atoms tagged 0 stayed where the potentials put them, and those tagged 2 moved as one body. The undoped stacks' and crystalline oxides' values were calculated beforehand in our DFT code, with the same PAW files. A threshold shift is the vacuum step of a blank, which is the same stack with a layer of HfO₂, less this stack's. The learned potential is poor for open 4f shells, so it melted Lu in place of Tm, and only the DFT relaxation tells the two apart. There Tm is trivalent, with its 4f electrons held in the core, so their levels are left out of the gap.", "check_against_measurements": "This method missed its check: for six elements, differences between mean shifts were 0.32 V off, where 0.25 was allowed and predicting no change gives 0.44. That supports a large change's direction, and not its size. The other quantities are unchecked. No measured shift was compared for Tm.", "limits": "There is no silicon channel, gate metal or fixed charge, and the layer was put at the interface by hand. The potentials have no explicit long-range electrostatics. PET-MAD's energies favour large dipoles more than r²SCAN's do, so it probably exaggerates differences between layers. The slab's free faces can set its gap. The melt's height is fixed by an assumed volume for each oxide, which the added thickness mostly repeats.", "note": "This is one small glass. Its step scatters from glass to glass by 0.6 to 1.2 V, depending on the layer, so only the mean of many is a prediction. A state's shares are as our DFT code divides it among the atoms, and another division would give other shares.", "caution": "Some of these results are doubtful; see the notes after them.", "zero_of_the_shifts": "The blank only adds HfO₂ to HfO₂, which should shift nothing, yet its vacuum step lies 0.26 ± 0.05 V from that of the stack with no layer, for an unknown cause. So the zero of these shifts is unsure by about that much, and those from the blank were mostly more negative than the measured ones.", "threshold_shift_of_all_cells_V": {"mean": -0.266, "standard_error": 0.083, "cells": 126, "mean_from_the_stack_with_no_layer": -0.01}, "r2SCAN": {"vacuum_step_hafnia_less_silica_eV": -1.932, "slab_gap_eV": 4.204, "highest_filled_state_shares": {"Si": 0.03, "O": 0.96, "Hf": 0.0, "Tm": 0.02}, "lowest_empty_state_shares": {"Si": 0.0, "O": 0.39, "Hf": 0.61, "Tm": 0.0}, "threshold_shift_V": 0.691, "largest_force_left_eV_per_angstrom": 0.105, "dopants": {"Tm": {"effective_coordination_number": 5.07, "oxygen_bond_angstrom": 2.215, "share_of_its_oxygens_on_Si": 0.46, "share_of_its_oxygens_on_Hf": 0.54}}, "Si_O_Si_bridges": 41, "oxygens_on_one_Si": 14, "O_O_bonds": 0}, "structure_from_the_learned_potentials": {"cell_angstrom": [10.5, 10.5, 29.0], "elements": "Si Si O O O O Si Si O Si Si Si O O Si O O O O O Si Si Si O Si Si O O Si Si O Si O O O O O Si Si O O O O O O O O O O O Si O Si O O O Si O O O Si O O O O O O O O Si Si O O O O O Hf Hf Hf O O O Hf O O O O O Hf O Hf O Hf O O O O Hf O O Hf O Hf Hf Hf O O Hf Hf O Hf O O O O O Hf O O O O O Hf Hf Hf O Hf O Hf O O O O O O Hf O O O O O Hf O Hf O O Tm O Tm Tm O Tm Tm O O Tm O O O Tm Tm O O O", "tags": "11101110100010000010101010011111000100001110011001001010010111100110010111211111121212222121212112221222111211222212111221212112221111222222112111111111111111111111", "positions_angstrom": [[2.14, 9.666, 14.921], [8.17, 1.008, 9.147], [2.211, 5.895, 9.607], [2.651, 1.291, 7.163], [5.929, 9.606, 16.302], [9.965, 8.727, 11.194], [1.121, 5.117, 13.973], [8.625, 1.405, 6.054], [9.84, 6.207, 10.804], [2.862, 2.906, 7.094], [1.826, 6.92, 8.447], [10.411, 3.842, 6.004], [2.882, 6.395, 16.566], [6.499, 3.457, 7.327], [7.624, 4.631, 7.371], [4.256, 3.054, 6.172], [7.015, 5.874, 6.547], [8.949, 10.359, 5.631], [2.454, 2.363, 16.504], [7.37, 8.236, 5.506], [10.403, 10.295, 11.126], [3.783, 0.12, 7.201], [2.47, 4.326, 9.874], [3.461, 9.398, 6.17], [8.878, 7.526, 11.182], [7.291, 8.768, 8.712], [8.755, 1.414, 7.697], [7.778, 2.389, 16.331], [6.382, 2.97, 13.907], [7.578, 3.858, 10.11], [8.136, 7.239, 12.593], [5.03, 4.48, 11.722], [2.096, 7.242, 5.301], [6.136, 8.044, 7.822], [7.091, 1.838, 5.568], [6.312, 4.368, 18.113], [9.135, 4.276, 6.917], [0.604, 6.722, 5.788], [6.324, 7.329, 6.358], [3.176, 3.6, 8.552], [0.731, 8.856, 14.978], [10.101, 0.384, 12.612], [7.387, 2.298, 9.738], [7.843, 4.937, 8.935], [9.776, 2.42, 5.422], [7.721, 7.941, 10.058], [1.552, 8.396, 9.034], [1.421, 3.504, 6.587], [3.222, 7.095, 7.623], [8.851, 3.842, 11.109], [3.409, 7.758, 6.145], [8.639, 8.682, 7.753], [1.555, 2.24, 15.172], [4.869, 7.239, 5.636], [8.83, 7.653, 17.912], [10.0, 7.893, 5.523], [8.78, 8.806, 6.104], [1.463, 10.422, 10.537], [7.026, 10.352, 8.96], [6.202, 4.477, 10.644], [10.223, 4.686, 11.249], [3.376, 8.621, 10.96], [0.961, 3.937, 10.427], [5.224, 0.85, 6.976], [3.758, 9.966, 8.662], [7.116, 1.494, 13.993], [3.564, 4.228, 11.068], [0.204, 5.249, 5.167], [0.657, 6.54, 7.405], [2.59, 9.41, 9.806], [5.748, 2.313, 6.455], [9.396, 0.549, 10.075], [6.33, 6.046, 20.122], [6.313, 2.609, 20.175], [7.959, 2.555, 23.827], [8.884, 4.332, 17.878], [7.579, 5.992, 18.281], [4.951, 4.312, 19.642], [1.984, 9.621, 18.302], [3.359, 8.862, 14.185], [3.461, 8.168, 18.56], [2.709, 6.059, 23.821], [9.908, 7.667, 16.086], [10.4, 2.558, 23.77], [8.944, 9.411, 19.85], [7.961, 6.053, 23.822], [2.702, 9.558, 23.825], [10.354, 7.81, 21.814], [9.105, 7.806, 23.4], [1.02, 9.435, 20.122], [6.518, 9.554, 22.3], [8.412, 0.757, 18.295], [9.106, 0.804, 23.402], [0.78, 7.803, 17.868], [7.631, 4.301, 22.011], [8.947, 6.009, 19.818], [5.888, 9.582, 19.962], [3.852, 0.806, 23.4], [5.104, 0.805, 21.815], [7.634, 0.802, 22.014], [2.263, 2.504, 18.541], [5.105, 7.804, 21.813], [3.852, 7.807, 23.397], [3.855, 4.307, 23.402], [9.908, 0.736, 19.688], [3.783, 5.999, 19.847], [0.779, 0.815, 18.19], [1.269, 6.059, 22.294], [10.07, 7.782, 19.68], [9.016, 2.634, 19.842], [6.519, 6.053, 22.299], [7.632, 7.806, 22.012], [5.104, 4.305, 21.817], [10.356, 0.806, 21.814], [0.191, 5.674, 15.21], [10.401, 6.058, 23.767], [2.329, 6.01, 18.415], [3.603, 4.272, 17.984], [3.276, 0.541, 18.84], [2.382, 7.81, 22.006], [2.384, 0.809, 22.009], [6.118, 7.484, 17.995], [6.518, 2.552, 22.3], [7.581, 2.616, 18.343], [1.266, 9.559, 22.295], [8.238, 6.254, 15.891], [4.996, 0.985, 19.726], [10.396, 9.559, 23.77], [1.269, 2.558, 22.297], [2.707, 2.558, 23.826], [2.749, 9.674, 16.435], [0.999, 6.138, 20.114], [1.1, 4.317, 18.242], [2.001, 3.753, 14.507], [5.143, 9.554, 23.768], [9.106, 4.303, 23.398], [5.149, 2.554, 23.774], [5.151, 6.058, 23.773], [7.954, 9.555, 23.833], [2.383, 4.308, 22.011], [3.762, 2.682, 19.936], [10.176, 4.311, 19.682], [10.355, 4.304, 21.812], [5.042, 7.678, 19.711], [1.913, 0.767, 14.505], [10.416, 2.305, 15.208], [6.95, 6.25, 14.028], [5.837, 1.451, 17.991], [9.036, 4.104, 15.698], [7.528, 9.387, 17.779], [7.476, 4.178, 14.082], [3.88, 4.638, 15.82], [5.976, 1.163, 15.932], [5.253, 3.026, 15.129], [8.818, 9.357, 15.853], [3.554, 7.437, 12.616], [5.412, 3.195, 12.637], [0.08, 4.588, 12.842], [2.194, 6.126, 13.407], [9.208, 0.593, 14.442], [4.418, 8.048, 16.303], [5.11, 5.896, 12.523], [1.007, 2.571, 20.167], [5.187, 6.337, 15.245]]}, "structure_after_r2SCAN": {"cell_angstrom": [10.5, 10.5, 29.0], "elements": "Si Si O O O O Si Si O Si Si Si O O Si O O O O O Si Si Si O Si Si O O Si Si O Si O O O O O Si Si O O O O O O O O O O O Si O Si O O O Si O O O Si O O O O O O O O Si Si O O O O O Hf Hf Hf O O O Hf O O O O O Hf O Hf O Hf O O O O Hf O O Hf O Hf Hf Hf O O Hf Hf O Hf O O O O O Hf O O O O O Hf Hf Hf O Hf O Hf O O O O O O Hf O O O O O Hf O Hf O O Tm O Tm Tm O Tm Tm O O Tm O O O Tm Tm O O O", "tags": "11101110100010000010101010011111000100001110011001001010010111100110010111211111121212222121212112221222111211222212111221212112221111222222112111111111111111111111", "positions_angstrom": [[2.228, 9.722, 14.674], [8.198, 0.977, 9.139], [2.203, 5.887, 9.607], [2.651, 1.291, 7.163], [6.056, 9.744, 15.986], [10.039, 8.733, 11.172], [1.188, 5.133, 13.816], [8.625, 1.405, 6.054], [9.85, 6.257, 10.584], [2.862, 2.906, 7.094], [1.826, 6.92, 8.447], [10.411, 3.842, 6.004], [3.022, 6.568, 16.355], [6.499, 3.457, 7.327], [7.624, 4.631, 7.371], [4.256, 3.054, 6.172], [7.015, 5.874, 6.547], [8.949, 10.359, 5.631], [2.581, 2.31, 16.228], [7.37, 8.236, 5.506], [10.443, 10.308, 11.108], [3.783, 0.12, 7.201], [2.39, 4.301, 9.825], [3.461, 9.398, 6.17], [8.944, 7.556, 11.083], [7.291, 8.768, 8.712], [8.755, 1.414, 7.697], [7.799, 2.416, 16.03], [6.404, 2.998, 13.679], [7.504, 3.834, 10.054], [8.26, 7.238, 12.511], [4.971, 4.336, 11.512], [2.096, 7.242, 5.301], [6.136, 8.044, 7.822], [7.091, 1.838, 5.568], [6.445, 4.409, 17.822], [9.135, 4.276, 6.917], [0.604, 6.722, 5.788], [6.324, 7.329, 6.358], [3.176, 3.6, 8.552], [0.89, 8.81, 14.771], [10.072, 0.43, 12.562], [7.451, 2.258, 9.764], [7.843, 4.937, 8.935], [9.776, 2.42, 5.422], [7.718, 7.969, 10.061], [1.557, 8.395, 9.035], [1.421, 3.504, 6.587], [3.222, 7.095, 7.623], [8.727, 3.975, 11.132], [3.409, 7.758, 6.145], [8.639, 8.682, 7.753], [1.591, 2.212, 14.953], [4.869, 7.239, 5.636], [8.915, 7.741, 17.643], [10.0, 7.893, 5.523], [8.78, 8.806, 6.104], [1.513, 10.417, 10.559], [7.026, 10.352, 8.96], [5.982, 4.31, 10.288], [10.16, 4.744, 11.072], [3.422, 8.566, 10.922], [0.832, 3.919, 10.232], [5.224, 0.85, 6.976], [3.758, 9.966, 8.662], [6.969, 1.47, 13.836], [3.413, 4.147, 11.082], [0.204, 5.249, 5.167], [0.657, 6.54, 7.405], [2.613, 9.393, 9.806], [5.748, 2.313, 6.455], [9.452, 0.508, 10.015], [6.458, 6.123, 19.822], [6.433, 2.673, 19.878], [8.083, 2.632, 23.535], [9.005, 4.333, 17.616], [7.698, 6.049, 17.936], [5.081, 4.391, 19.323], [2.098, 9.697, 18.043], [3.481, 8.962, 13.972], [3.582, 8.295, 18.335], [2.833, 6.136, 23.528], [10.034, 7.726, 15.852], [10.524, 2.634, 23.477], [9.065, 9.495, 19.577], [8.085, 6.13, 23.53], [2.826, 9.635, 23.532], [10.478, 7.887, 21.521], [9.229, 7.884, 23.107], [1.134, 9.525, 19.849], [6.642, 9.631, 22.007], [8.639, 0.839, 17.962], [9.23, 0.881, 23.109], [0.871, 7.911, 17.587], [7.755, 4.378, 21.718], [9.076, 6.066, 19.496], [6.034, 9.647, 19.686], [3.976, 0.883, 23.108], [5.228, 0.882, 21.523], [7.758, 0.879, 21.721], [2.395, 2.583, 18.246], [5.229, 7.881, 21.52], [3.976, 7.884, 23.104], [3.979, 4.384, 23.109], [10.06, 0.808, 19.408], [3.921, 6.07, 19.561], [0.92, 0.896, 17.913], [1.393, 6.136, 22.001], [10.169, 7.854, 19.393], [9.131, 2.686, 19.595], [6.643, 6.13, 22.006], [7.756, 7.883, 21.719], [5.228, 4.382, 21.524], [10.48, 0.883, 21.522], [0.248, 5.723, 15.02], [10.525, 6.136, 23.474], [2.466, 6.049, 18.158], [3.709, 4.359, 17.649], [3.413, 0.614, 18.555], [2.506, 7.887, 21.713], [2.508, 0.886, 21.716], [6.201, 7.556, 17.667], [6.642, 2.629, 22.008], [7.715, 2.639, 18.073], [1.39, 9.636, 22.002], [8.22, 6.2, 15.72], [5.102, 1.047, 19.469], [10.52, 9.636, 23.477], [1.393, 2.635, 22.004], [2.831, 2.635, 23.533], [2.867, 9.81, 16.179], [1.125, 6.217, 19.824], [1.212, 4.377, 17.951], [1.972, 3.712, 14.284], [5.267, 9.631, 23.475], [9.23, 4.38, 23.105], [5.273, 2.631, 23.481], [5.275, 6.135, 23.48], [8.078, 9.632, 23.54], [2.507, 4.385, 21.718], [3.896, 2.766, 19.626], [10.284, 4.366, 19.39], [10.479, 4.381, 21.519], [5.179, 7.752, 19.418], [1.97, 0.792, 14.213], [10.461, 2.294, 15.066], [7.011, 6.222, 13.81], [6.04, 1.372, 17.761], [9.081, 4.097, 15.457], [7.612, 9.512, 17.504], [7.565, 4.141, 13.796], [3.84, 4.906, 15.322], [5.723, 1.286, 15.717], [5.298, 3.291, 14.877], [8.922, 9.388, 15.61], [3.781, 7.384, 12.578], [5.463, 3.056, 12.373], [0.181, 4.768, 12.62], [2.496, 6.006, 13.535], [9.05, 0.698, 14.35], [4.521, 8.222, 16.055], [5.222, 5.716, 12.324], [1.137, 2.641, 19.879], [5.134, 6.642, 14.744]]}, "notes_on_the_results": {"known_limit": "Where our DFT code holds a lanthanide's 4f shell in the core, it uses pslibrary's PAW files with an added f projector. That projector was set by agreement with VASP, so a repeat in VASP isn't wholly independent. "}, "run_times": ["melt and quench of 2 cells with the learned potential PET-MAD, 64 runs (164 atoms): 2,026 to 4,630 s each on 4 vCPUs (AMD EPYC, Intel Xeon).", "r²SCAN relaxation in our DFT code, 127 runs (164 atoms): 117 to 1,345 s each on 16 vCPUs (AMD EPYC, Intel Xeon).", "HSE06 single point in our DFT code, 4 runs (164 atoms): 503 to 930 s each on 16 vCPUs (AMD EPYC, Intel Xeon)."]}